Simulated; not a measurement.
{"formula": "Ti3InN", "space_group": "Pm-3m", "property": "dilute substitutional solute", "of": {"solute": "Te"}, "method": {"name": "r²SCAN supercell, relaxed in a fixed cell and corrected for its strain", "program": "dft", "known_error": "In pure non-magnetic metals, plain r²SCAN missed 22 measured heats of solution by 0.13 eV on average and up to 0.5, 32 changes of volume by 0.6 Å³ and up to 3.8, with transition metals' the worst, and 18 bindings with a vacancy by 0.07 eV and up to 0.2, and all three heats at saturation were 0.3 to 0.7 eV too high; no compound was checked; no magnet was checked in this functional."}, "notes": ["One atom of Te took the place of one of In or N or Ti in an antiferromagnetic supercell of 60 atoms that repeats every 9.5 Å, and the atoms were relaxed in the fixed cell. Each of four unlike sites was calculated.", "The remaining notes are on the crystal's structure and ground state.", "A real form can lie above another if it is made at high pressure or temperature. DFT can also misrank two forms, as r²SCAN puts rutile above anatase, and hcp Co above bcc."], "caution": "Some of these results are doubtful; see the notes after them.", "values": {"replaces": "In", "heat_of_solution_from_its_element_eV": 0.58, "chemical_potential_of_the_replaced_atom_for_that_heat_from_its_element_eV": -0.47, "heat_of_solution_at_saturation_eV": 2.15, "change_of_volume_Å3_per_solute_atom": 0.0}, "structure": {"cell": {"a": 4.194}, "sites": [["Ti", "3c", 0, 0.5, 0.5], ["In", "1a", 0, 0, 0], ["N", "1b", 0.5, 0.5, 0.5]], "relaxed_in": "r²SCAN", "starting_structure": "a calculated one from the Materials Project"}, "ground_state": {"method": "r²SCAN", "program": "dft", "energy_above_hull_meV_per_atom": 28, "magnetic_order": "antiferromagnetic"}, "notes_on_the_results": {"notes": ["Its heat of solution on In is 0.58 eV, counted from trigonal Te (space group P3_121). By these energies the host lies above a mixture of other phases, and so can't grow in equilibrium. The conditions that those would set stand in for its growth, with a chemical potential, counted from the element at 0 K, of −0.47 eV for In. The heat would be 3.31 eV on N, 3.77 eV on Ti and 4.66 eV on Ti. At saturation the heat on In is 2.15 eV, with chemical potentials, counted from the elements at 0 K, of −1.57 eV for Te and −0.47 eV for In, in equilibrium with solid Ti₂N from the Materials Project, solid Ti₆In₂N (structure by analogy), solid Ti₂InN from the Materials Project and solid Ti₅Te₄ from the Materials Project. That heat depends on how stable solid Ti₆In₂N really is, for which only a predicted structure was used. The higher the heat at saturation, the less dissolves. The host lies 25 meV per atom above its competing phases of other formulas, and is taken as level with them for the chemical potentials, which is a convention: setting them by the host and some of those phases could move a heat by many times that much.", "With the Te on In, relaxing moves the nearest atoms: 12 Ti by 0.03 Å inwards on average. The Te stays on the site, and as nearest neighbours has 12 Ti at 2.87 to 3.02 Å. By the cell's stress and the host's bulk modulus, each atom of Te would hardly change the crystal's volume, by 0.0 Å³. The Te itself has next to no moment. The cell has a net moment of 0.88 μB.", "On N the Te would change the volume by +41.5 Å³, and has 6 Ti at 2.43 to 2.50 Å. On Ti it would change the volume by +10.9 Å³, and has 2 N at 2.60 Å, 8 Ti at 2.85 to 2.95 Å and 4 In at 3.06 Å. On Ti it would change the volume by +14.3 Å³, and has 2 N at 2.44 Å and 6 Ti at 2.71 to 2.91 Å.", "No site between the atoms was calculated. Each cell was relaxed again after the Te had been pushed 0.3 Å off its place, so that no symmetry could hold it. That lowered the cell's energy by 0.15 eV for the lone Te on Ti, and the results above are for that form. A lower form may still have been missed. Zero-point motion and the entropy of vibrations are left out.", "The remaining notes are on the crystal's structure and ground state.", "The crystal lies 28 meV per atom above another structure of this formula, one from OQMD in space group Cmcm.", "DFT often gives a metal weak moments that the real one lacks, so this one's may not be real.", "In its magnetic order, a distortion strains the crystal by up to 2.8% and shifts atoms by up to 0.02 Å, which is averaged out in the structure that is given."]}, "run_times": {"this_property": ["Choice of a supercell: 3 s on 16 vCPUs (AMD EPYC).", "r²SCAN single point (10 atoms, 960 k-points, spin-polarised): 79 s on 16 vCPUs (AMD EPYC).", "r²SCAN single point, 7 runs (spin-polarised): from 74 s (10 atoms, 960 k-points) to 13 min (60 atoms, 160 k-points) on 16 vCPUs (AMD EPYC), summing to 55 min.", "r²SCAN relaxation in a fixed cell, 13 runs (60 atoms, 3×3×3 k-mesh, spin-polarised): from 1.9 min (5 steps) to 12 min (8 steps) on 16 vCPUs (AMD EPYC), summing to 58 min.", "Together these used 31 vCPU-hours.", "Its runs, timed or not, include those on the perfect crystal, but not any shared ones behind its elements' energies and its competing phases."]}}